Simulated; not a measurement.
{"formula": "CaSi2O5", "space_group": "P-1", "property": "point defect", "of": {"defect": "C on O's site", "site": ["O", "2i", 0.0696, 0.199, 0.387]}, "method": {"name": "HSE06 supercell at one k-point, with the atoms held where r²SCAN left them after a search in PBEsol, and corrected for its size", "program": "VASP 6.6.1, with our DFT code for the band gap and the permittivities, and pydefect 0.10.1 for the correction"}, "notes": ["The remaining notes are on the crystal's structure and ground state.", "The measured crystal that matches it was made under high pressure, and may be only metastable at normal pressure.", "The gap in r²SCAN is typically 20 to 30% too narrow, by our tests."], "caution": "Some of these results are doubtful; see the notes after them.", "values": {"host_band_gap_eV": 6.94, "stable_charges": [4, 3, 2, 0, -1, -2], "further_charges_may_be_stable": true, "transition_levels": [{"charges": "+4/+3", "above_valence_band_eV": 1.44, "below_conduction_band_eV": 5.5}, {"charges": "+3/+2", "above_valence_band_eV": 2.34, "below_conduction_band_eV": 4.6}, {"charges": "+2/0", "above_valence_band_eV": 2.61, "below_conduction_band_eV": 4.33}, {"charges": "0/-1", "above_valence_band_eV": 3.46, "below_conduction_band_eV": 3.48}, {"charges": "-1/-2", "above_valence_band_eV": 4.19, "below_conduction_band_eV": 2.75}]}, "structure": {"cell": {"a": 6.52, "b": 7.243, "c": 7.55, "alpha": 69.52, "beta": 81.62, "gamma": 84.79}, "sites": [["Ca", "2i", 0.113, 0.5291, 0.2134], ["Ca", "2i", 0.318, 0.9587, 0.3202], ["Si", "1a", 0, 0, 0], ["Si", "1h", 0.5, 0.5, 0.5], ["Si", "2i", 0.1581, 0.1841, 0.5785], ["Si", "2i", 0.3, 0.7468, 0.778], ["Si", "2i", 0.3739, 0.3015, 0.93], ["O", "2i", 0.025, 0.8477, 0.2417], ["O", "2i", 0.0696, 0.199, 0.387], ["O", "2i", 0.1204, 0.8054, 0.9339], ["O", "2i", 0.2167, 0.496, 0.9002], ["O", "2i", 0.2496, 0.3998, 0.5386], ["O", "2i", 0.2537, 0.1002, 0.9853], ["O", "2i", 0.3263, 0.9985, 0.6338], ["O", "2i", 0.3846, 0.6893, 0.5809], ["O", "2i", 0.4499, 0.6573, 0.2554], ["O", "2i", 0.4779, 0.2761, 0.1231]], "relaxed_in": "r²SCAN", "starting_structure": "a measured one from the Crystallography Open Database"}, "ground_state": {"method": "r²SCAN", "program": "our DFT code", "energy_above_hull_meV_per_atom": 62, "magnetic_order": "none"}, "notes_on_the_results": {"notes": ["Charges from +4 to −2 were calculated, in a supercell of 128 atoms whose images lie 10.4 Å apart. There, at one mean-value k-point, away from Γ, VASP relaxed 28 defect structures with PBEsol, and then, with r²SCAN, the best at each charge that the defect held. A relaxation stops, often at its first step in the second functional, once it is predicted to gain under 4 meV more in the first or 8 meV in the second, and that gain is counted. One that runs out of steps may have up to 50 meV left. The size correction (after Kumagai and Oba) uses a static permittivity of 8.5 to 10.2 by axis. Of three sites it is on the one that is lowest at a charge of −2, by 0.06 and 1.80 eV in PBEsol. Its other charges were started only there, and on another site its levels may differ. Of the ten sites that O has, only three were calculated.", "VASP then ran HSE06 on seven of the defect's structures and on the perfect cell, with the atoms held. Those are the states that were stable in r²SCAN or might become so, and the hybrid hasn't tested any other charge. The valence-band top is the perfect cell's highest level, moved by r²SCAN's step from its k-point to the true top, and the gap of 6.9 eV is HSE06's by our DFT code.", "As the Fermi level rises through the gap, the defect's charge goes from +4 to +3, then +2, then 0, then −1, then −2. (+4/+3) lies 1.44 eV above the valence-band top and 5.50 eV below the conduction-band bottom. (+3/+2) lies 2.34 eV above the valence-band top and 4.60 eV below the conduction-band bottom. (+2/0) lies 2.61 eV above the valence-band top and 4.33 eV below the conduction-band bottom. It takes more than one electron at once (negative U), and there the charge +1 lies 0.19 eV higher. (0/−1) lies 3.46 eV above the valence-band top and 3.48 eV below the conduction-band bottom. (−1/−2) lies 4.19 eV above the valence-band top and 2.75 eV below the conduction-band bottom.", "Counting from the valence-band top, the study from r²SCAN's energies, in the same gap, has (+4/+3) at 1.35 eV; (+3/+2) at 2.35 eV; (+2/0) at 2.39 eV; (0/−1) at 3.49 eV; (−1/−2) at 4.28 eV.", "At a charge of −2, it has 2 Si at 1.71 to 1.77 Å and 2 Ca at 2.39 to 2.54 Å, where O had 1 Si at 1.60 Å and 2 Ca at 2.31 to 2.40 Å, and lies 0.3 Å off the site, and one Si atom has moved 0.7 Å towards the defect's site. At a charge of −1, with one unpaired electron and 70% of the atoms' spin on one C, it has 2 Si at 1.78 to 1.95 Å and 1 Ca at 2.42 Å, where O had 1 Si at 1.60 Å and 2 Ca at 2.31 to 2.40 Å (of which 1 Ca is now 2.71 Å away), and lies 0.5 Å off the site. At a charge of 0, with two unpaired electrons and 73% of the atoms' spin on one C, it has 2 Si at 1.86 to 2.06 Å and 1 Ca at 2.50 Å, where O had 1 Si at 1.60 Å and 2 Ca at 2.31 to 2.40 Å (of which 1 Ca is now 2.87 Å away), and lies 0.5 Å off the site. At a charge of +2, it has 2 O at 1.47 to 1.61 Å and 1 Ca at 2.54 Å, where O had 1 Si at 1.60 Å and 2 Ca at 2.31 to 2.40 Å (of which 1 Ca is now 2.90 Å away and 1 Si is now 1.84 Å away), and lies 0.7 Å off the site, and one O atom has moved 1.3 Å towards the defect's site. At a charge of +3, with one unpaired electron and 63% of the atoms' spin on one C, it has 2 O at 1.39 to 1.41 Å, where O had 1 Si at 1.60 Å and 2 Ca at 2.31 to 2.40 Å (of which 2 Ca are now 2.72 to 3.11 Å away and 1 Si is now 1.87 Å away), and lies 0.8 Å off the site, and one O atom has moved 1.5 Å towards the defect's site.", "At a charge of +4, HSE06 leaves a force of 1.1 eV/Å, net of any in the perfect cell, on an atom, so that state might gain up to some tenths of an eV by relaxing.", "No charge more positive than +4 was calculated, though it may reach one, so a level may be missing. Each charge's spin was chosen at a k-point that splits degenerate levels, and in PBEsol unless another came close there, so a higher one may be the true one. Only the nearest neighbours are listed, so longer bonds may be left out.", "HSE06 often makes so wide a gap too narrow, by a few tenths of an eV or, in the widest, by over 2 eV, so levels may lie further from one edge or both than is given, and one just inside the true gap may be missed.", "Another form of this crystal is 1 meV per atom lower, so this one may be unstable to a distortion that this supercell can't hold."], "on_the_method": {"known_error": "Only two deep acceptors' levels were checked, which were 0.06 and 0.13 eV deeper than measured."}}, "run_times": {"this_property": ["Our DFT code, r²SCAN single point (32 atoms, 36 k-points): 7 s on 16 vCPUs (AMD EPYC).", "Our DFT code, HSE06 single point with band energies (32 atoms, 18 k-points, bands at 2 k-points): 1.8 min on 16 vCPUs (AMD EPYC).", "Our DFT code, r²SCAN single point with band energies (32 atoms, 60 k-points, bands at 4 k-points): 11 s on 16 vCPUs (AMD EPYC).", "Our DFT code, r²SCAN DFPT Γ-point phonons, permittivity and Born charges with their ground state (32 atoms, 36 k-points, further k-points of its own for the field's response): 86 s on 16 vCPUs (AMD EPYC).", "pydefect, finite-size charge corrections, 34 runs: 2 to 4 s each on 4 vCPUs (AMD EPYC), summing to 89 s.", "Its runs, timed or not, include those on the perfect crystal, and the semilocal search for the defect's structures."]}}